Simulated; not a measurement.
{"fragment": "PH", "formula": "PH", "face": "hexagonal MoSi₂(10-11)", "about": "Part of a network of reactions for the thermal atomic layer deposition of MoSi2 on itself. The slab was cut from the crystal at rev-vdW-DF2's lattice (a = 4.612, c = 6.600 Å), and is 6.8 Å thick, with its lowest 45% of atoms held and Si outermost. In rev-vdW-DF2 it had the lowest surface energy, by only 0.7%, of 24 endings of 6 low-index faces that aren't polar, each in its smallest cell, at chemical potentials midway between those of the film's equilibria with its two neighbouring solids. In rev-vdW-DF2's tests of this slab with Cl, CO and an adatom, a finer k-mesh than the energies' moved an energy of adsorption by up to 0.02 eV (1.5%), a wider cell (where the site was the same) by 0.02 eV (1.3%), and more held layers by 0.03 eV (2.0%), where the percentages are of those energies' mean size. The solid MoSi2 of a cycle's reactions is the usual form, against which this one's static energy is +0.028 eV an atom in rev-vdW-DF2. The film is taken to be this form of the crystal, though it may grow in another, or be amorphous.", "method": "Plane-wave PAW DFT. rev-vdW-DF2 made the structures and vibrations, from starts that learned potentials proposed, and r²SCAN+rVV10, optB88-vdW and RPBE are single points on those structures. optB88-vdW is close kin to rev-vdW-DF2, so their agreement shows little, and RPBE has no dispersion, so it binds large fragments too weakly. A star marks what is adsorbed. Each fragment is alone in its cell on a clean face, where a film that grows is crowded and rough. Energies are electronic, with no zero-point energy unless they say so. The slab is Mo18Si42, with its lowest 27 atoms held, in a cell of 1.07 nm² by 22.5 Å, with a dipole correction. Its k-mesh is 2×2 shifted for structures and 3×3 for energies, which are extrapolated from a Gaussian smearing of 0.2 eV. Each energy had a search for lower electronic states. rev-vdW-DF2's also tested for a magnet, and the other methods have spin only where it found one. Free molecules and solids were relaxed in rev-vdW-DF2 too, in cells and meshes of their own, and each method has one cutoff for them and the slab. Atoms count as bonded within 1.22 times the sum of their covalent radii plus 0.1 Å, and hollows of different stacking aren't told apart. Wavenumbers are with the slab held still, so by the reduced mass the stretch of a bond to one of its atoms is too low, by up to about half where that atom is much the lighter.", "search": "The learned potential PET-MAD relaxed 32 starts, which were made by docking it at random sites. It then tried 16 changes to the lowest. Another learned potential relaxed 48 more starts. DFT relaxed 5 of the proposed structures.", "known_errors": ["Against 9 binding energies of H, O and small molecules on Ru, Rh and Ir, derived from measurements, the mean absolute error was 0.33 eV (29% of the mean size) in rev-vdW-DF2, 0.49 (43%) in r²SCAN+rVV10, 0.33 (29%) in optB88-vdW and 0.29 (25%) in RPBE. In rev-vdW-DF2, all of them were too strong. RPBE's error is mostly that of NH₃ and two alkanes, which it binds too weakly or not at all. In rev-vdW-DF2, 7 differences between them of over 0.2 eV (0.61 on average) were 25% off, and 100% had the right sign. So rev-vdW-DF2 missed our pass mark (0.2 eV and 25%, with differences under 50% off and 85% right in sign). Trends between faces are barely tested. No measured case had a halogen, a precursor or a large ligand, or was on Mo or a compound.", "A random 75 early fragments were searched again, about three times as hard and from another seed. In rev-vdW-DF2 that found a state over 0.1 eV lower (3% of a mean formation energy) in 6 of them, by at most 0.8 eV. The larger ones among them had had about 50 to 65 starts on PET-MAD, where later ones have 112."], "formation_energy_eV": {"reaction": "PH3(g) → PH* + H2(g)", "rev-vdW-DF2": -1.05, "r²SCAN+rVV10": -1.05, "optB88-vdW": -0.92, "RPBE": -0.56, "range": "0.49 eV, 55% of their mean size (0.13 eV without RPBE)", "signs": "agree"}, "in_rev-vdW-DF2": {"bonded": "P to 2 Mo and 2 Si", "bonds_to_the_slab_Å": {"P1–Si(s)": [2.32, 2.75], "P1–Mo(s)": [2.47, 2.59]}, "own_bonds_Å": {"P1–H2": 1.44}, "bader_charge_e": -0.62, "bader_charges_e": {"P1": -0.22, "H2": -0.4}, "work_function_eV": {"clean": 5.07, "with_it": 4.87}, "d_band_centre_of_the_bonded_atoms_when_clean_eV": -0.19, "largest_move_of_a_slab_atom_Å": 0.38, "wavenumbers_cm-1": "199 241 286 549 606 2228", "poses_and_their_eV_above_it_on_the_structures_mesh": [["P to 1 Mo and 2 Si; H to 1 Mo", 0.0], ["P to 2 Mo and 2 Si", 0.0], ["P to 1 Mo and 2 Si", 0.12], ["P to 1 Mo and 1 Si", 0.19]], "structure_Å": "P1 0.00 0.00 0.36; H2 0.73 -0.01 1.60; Mo(s) 1.19 -0.62 -1.71; Mo(s) -0.18 2.11 -1.12; Si(s) -1.03 -1.89 -0.50; Si(s) -2.63 0.73 0.06"}, "run_times": ["a search for a fragment's poses with the learned potential PET-MAD (62 atoms): 77 s on 16 vCPUs (AMD EPYC).", "relaxations with a learned potential, and not DFT (62 atoms): 5 s on one shared H100.", "rev-vdW-DF2 relaxation of a slab, 6 runs (60 to 62 atoms): 35 to 102 s each on 16 vCPUs (AMD EPYC, Intel Xeon).", "rev-vdW-DF2 single point on a slab, with a search for lower electronic states, 4 runs (60 to 62 atoms): 17 to 323 s each on 16 vCPUs (AMD EPYC, Intel Xeon).", "r²SCAN+rVV10 single point on a slab, with a search for lower electronic states, 2 runs (60 to 62 atoms): 61 to 239 s each on 16 vCPUs (AMD EPYC, Intel Xeon).", "optB88-vdW single point on a slab, with a search for lower electronic states, 2 runs (60 to 62 atoms): 33 to 101 s each on 16 vCPUs (Intel Xeon).", "RPBE single point on a slab, with a search for lower electronic states, 2 runs (60 to 62 atoms): 33 to 34 s each on 16 vCPUs (Intel Xeon).", "rev-vdW-DF2 force constants of an adsorbate by finite differences in the DFT code (62 atoms): 198 s on 16 vCPUs (Intel Xeon)."]}